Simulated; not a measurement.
{"formula": "FeWO4", "space_group": "P2/c", "property": "orbital make-up of the electronic states", "method": {"name": "r²SCAN+U (U = 2.5 eV on Fe and 3 eV on W), with Löwdin's projections of the states", "program": "our DFT code", "known_error": "In our tests on eleven compounds of Cr to Ni, VASP's U, which acts on other orbitals than our DFT code's, gave the d states 1 to 9 points more of the valence edge, in one made the lowest empty state another band's, and moved the d states' centre up by up to 0.4 eV and the anion's p down by up to 0.6 in the five where those were compared, while another choice of orbitals often changes a share by 10 to 60% of itself."}, "notes": ["Our DFT code projects the states on free atoms' orbitals, made orthogonal by Löwdin's method, and our own script averages over energy, so counts and shares are approximate.", "A shell's centre is the mean energy of the middle 80% of its filled states, over all its element's atoms, and its marks are the means around their 10% and 90% points. Its count includes its share of the bonds, so a formally empty shell has one too.", "What a shell has below the lowest energy that is counted, as in the 2s bands of N, O and F, is left out, so its count can be short.", "Energies are from the valence-band top, and states are counted down to −12 eV. A shell may have gaps between its marks, so its centre is a mean and needn't be a level. Weight in a distant band can pull a mark far out, and the centre too.", "The U lowers the filled states of the shell that it acts on and raises the empty ones, so these figures depend on its size.", "The shares of the highest filled and the lowest empty state are means over any states that are degenerate with them. Those within 0.3 eV can differ, since a flatter band nearby can outweigh that state.", "The rest of the states lies in shells that aren't named, such as most elements' outer s, or in no orbital, as between the atoms. Most metals' empty p shells aren't projected on, so their neighbours' counts and shares take in part of that weight.", "These states are calculated without spin–orbit coupling, which would split W 5d.", "The remaining notes are on the crystal's structure and ground state.", "In our tests on oxides, the gap in r²SCAN with a U missed measured ones by 0.5 eV on average, and was about as often too wide as too narrow.", "r²SCAN+U can choose the wrong magnetic order, or give one to a crystal that really has none."], "caution": "The crystal's structure or ground state is in some doubt; see the notes after the results.", "values": {"filled_shells": {"Fe 3d": {"electrons_per_atom": 6.1, "centre_eV": -3.48, "lower_mark_eV": -6.4, "upper_mark_eV": -0.5}, "W 5d": {"electrons_per_atom": 3.0, "centre_eV": -6.0, "lower_mark_eV": -7.5, "upper_mark_eV": -3.3}, "O 2p": {"electrons_per_atom": 4.9, "centre_eV": -4.52, "lower_mark_eV": -7.1, "upper_mark_eV": -2.3}}, "shares_within_0.3_eV_of_the_valence_band_top_percent": {"Fe 3d": 90, "O 2p": 7, "W 5d": 2, "the rest": 1}, "shares_within_0.3_eV_of_the_conduction_band_bottom_percent": {"W 5d": 67, "O 2p": 19, "Fe 3d": 8, "the rest": 6}, "shares_of_the_highest_filled_state_percent": {"Fe 3d": 90, "O 2p": 8, "W 5d": 2, "the rest": 1}, "shares_of_the_lowest_empty_state_percent": {"W 5d": 70, "O 2p": 16, "Fe 3d": 6, "the rest": 8}}, "structure": {"cell": {"a": 4.763, "b": 5.686, "c": 4.995, "beta": 90.15}, "sites": [["Fe", "2e", 0, 0.1718, 0.25], ["W", "2f", 0.5, 0.6799, 0.25], ["O", "4g", 0.2456, 0.1247, 0.6069], ["O", "4g", 0.2888, 0.3911, 0.0652]], "relaxed_in": "r²SCAN+U (U = 2.5 eV on Fe and 3 eV on W)", "starting_structure": "a measured one from the Crystallography Open Database"}, "ground_state": {"method": "r²SCAN+U", "program": "our DFT code", "energy_above_hull_meV_per_atom": 0, "magnetic_order": "antiferromagnetic"}, "notes_on_the_results": {"notes": ["The remaining notes are on the crystal's structure and ground state.", "One compound that might be among its lowest competing phases, W₈O₂₁ (from the Materials Project, space group Pbam, with 116 atoms in its primitive cell), went uncalculated, so the energy above the hull may be too low.", "The lowest calculated mixture of competing phases rests on the fitted energy of Fe, with which that metal's compounds are usually off by 0.1 eV for each of its atoms, and seldom by over 0.3. Alloys and other metal-rich compounds of Fe are left out in r²SCAN+U, and one of them might lower the mixture.", "The electrons with a U may settle in several states, and this is the lowest that a search found in this cell."]}, "run_times": {"this_property": ["Our DFT code, r²SCAN+U single point with density of states (24 atoms, 75 k-points, 660-point k-mesh for the density of states, spin-polarised): 54 s on 16 vCPUs (AMD EPYC)."]}}